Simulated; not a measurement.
{"formula": "Ba2GaAl3", "space_group": "Pmm2", "property": "relaxed structure and formation energy", "method": {"name": "r²SCAN", "program": "dft", "known_error": "On alloys and other crystals with few anions or none in our tests, it missed measured formation enthalpies by 0.05 eV per atom and volumes by 1.5% on average. Its competing phases and elements may have used any of our builds. Put on one zero, their energies agreed within 0.13 meV per atom in nine of ten, but about one magnetic run in fifty ended in another state."}, "notes": ["A learned potential took the relaxation's first steps, and DFT finished it. No distortion of lower symmetry was looked for, except any that an order of spins or orbitals brings, so the crystal may be unstable against one.", "The hull is built from a list of measured and predicted phases of these elements, in the same method. Most of those were relaxed by a learned potential and then loosely by DFT, which in a few left the potential's cell as it was.", "The states at the Fermi level are averaged over about 0.1 eV.", "A label such as Ba1 counts that element's sites, in the structure's order.", "The formation energy is relative to bcc Ba, α-Ga and fcc Al.", "Our list of phases has no other structure of this formula, so none was compared."], "caution": "Some of these results are doubtful; see the notes after them.", "values": {"formation_energy_eV_per_atom": -0.354, "energy_above_hull_meV_per_atom": 25, "cohesive_energy_eV_per_atom": 3.3, "band_gap_eV": 0.0, "states_at_fermi_level_per_eV_per_atom": 0.43, "unenhanced_sommerfeld_coefficient_mJ_per_K2_per_mol_of_atoms": 1.0, "density_g_per_cm3": 3.84, "volume_Å3_per_atom": 30.65, "magnetic_order": "ferrimagnetic", "kind_of_order_is_decided_in_this_method": true, "net_moment_μB_per_formula_unit": 0.08, "dimensions_of_bonding": 3, "is_polar": true, "nearest_neighbours_Å": {"Ga–Al": 2.58, "Al–Al": 2.64, "Ba–Al": 3.64, "Ba–Ga": 3.66}, "neighbours": {"Ba1": "2 Ga at 3.66 Å, 10 Al (8 at 3.68 and 2 at 3.72 Å) and 6 Ba (2 at 4.51, 2 at 4.53 and 2 at 4.57 Å)", "Ba2": "8 Al (2 at 3.64, 4 at 3.67 and 2 at 3.69 Å), 4 Ga at 3.67 Å and 6 Ba (2 at 4.51, 2 at 4.53 and 2 at 4.57 Å)", "Ga": "3 Al (1 at 2.58 and 2 at 2.60 Å) and 6 Ba (2 at 3.66 and 4 at 3.67 Å)", "Al1": "1 Ga at 2.58 Å, 2 Al at 2.64 Å and 6 Ba (4 at 3.67 and 2 at 3.72 Å)", "Al2": "2 Ga at 2.60 Å, 1 Al at 2.65 Å and 6 Ba (2 at 3.64 and 4 at 3.68 Å)", "Al3": "3 Al (2 at 2.64 and 1 at 2.65 Å) and 6 Ba (4 at 3.68 and 2 at 3.69 Å)"}, "lowest_mixture_of_other_formulas": [{"formula": "Ba3Ga2Al3", "space_group": "P6_3/mmc", "share_of_atoms": 0.667, "formation_energy_eV_per_atom": -0.426, "structure_is_from": "the Materials Project"}, {"formula": "BaAl4", "space_group": "I4/mmm", "share_of_atoms": 0.218, "formation_energy_eV_per_atom": -0.28, "structure_is_from": "the Materials Project"}, {"formula": "Ba21Al40", "space_group": "P31m", "share_of_atoms": 0.116, "formation_energy_eV_per_atom": -0.298, "structure_is_from": "the Materials Project"}], "energy_above_that_mixture_meV_per_atom": 25}, "structure": {"cell": {"a": 4.533, "b": 5.158, "c": 7.867}, "sites": [["Ba", "1a", 0, 0, 0], ["Ba", "1c", 0.5, 0, 0.4949], ["Ga", "1b", 0, 0.5, 0.3309], ["Al", "1b", 0, 0.5, 0.6593], ["Al", "1d", 0.5, 0.5, 0.1679], ["Al", "1d", 0.5, 0.5, 0.8306]], "relaxed_in": "r²SCAN", "before_relaxation": {"source": "a calculated one from the Alexandria database", "space_group": "Pmm2", "cell": {"a": 4.522, "b": 5.216, "c": 7.882}, "sites": [["Ba", "1a", 0, 0, 0], ["Ba", "1c", 0.5, 0, 0.497], ["Ga", "1b", 0, 0.5, 0.3315], ["Al", "1b", 0, 0.5, 0.661], ["Al", "1d", 0.5, 0.5, 0.1686], ["Al", "1d", 0.5, 0.5, 0.832]]}}, "notes_on_the_results": {"notes": ["DFT often gives a metal weak moments that the real one lacks, so this one's may not be real."]}, "run_times": {"relaxation_and_ground_state": ["The learned potential PET-MAD, first guess at the structure, which DFT may not use (6 atoms): 11 s on 4 vCPUs (AMD EPYC).", "r²SCAN single point, 6 runs (6 atoms): from 5 s (180 k-points, light settings) to 35 s (490 k-points, spin-polarised) on 4 vCPUs (AMD EPYC), summing to 99 s.", "r²SCAN relaxation (6 atoms, 192 k-points, spin-polarised, 5 steps): 15 s on 16 vCPUs (AMD EPYC).", "r²SCAN relaxation (6 atoms, 192 k-points, 4 steps): 19 s on 4 vCPUs (AMD EPYC).", "r²SCAN single point with band energies (6 atoms, 490 k-points, bands at 215 k-points, spin-polarised): 21 s on 16 vCPUs (AMD EPYC).", "Together these used 18 vCPU-minutes."]}}